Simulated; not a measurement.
{"material": "amorphous In₇₃Hf₂₇ oxide", "family": "amorphous oxide semiconductors", "design": {"base": "In", "second": "Hf", "second_percent": 27, "third": null, "third_percent": 0, "fourth": null, "fourth_percent": 0}, "nominal_atomic_percent": {"Hf": 10.25, "In": 27.7, "O": 62.05}, "method": "One cell of this glass, which learned potentials quenched from the melt and DFT then relaxed. One cell's values scatter about the glass's. Springs kept the hot anions from pairing. So fast a quench leaves more disorder than a real glass has, and the composition may really crystallise or unmix. VASP then calculated the cells in r²SCAN+rVV10 at one k-point, without spin. A cell counts as relaxed if no force is over 0.15 eV/Å. A learned potential proposes how the ions follow a strain or a field, and directions in which it slides are pinned. That can leave one cell's modulus a fifth too high. The moduli are Voigt's averages, an upper bound. Neighbours are counted within 1.32 times the cation's usual distance to its three nearest anions, and their means are over the cations. The mean bond length averages each kind of bond's median. The formation energy is from the elements' crystals and molecules, whose runs had their own cutoff and k-meshes, with no correction. The electrons' responses are plain r²SCAN's. ε∞ is from our DFT code, by perturbation theory on a 3×3×3 mesh, with the cells as VASP had relaxed them. The ions' part of κ is VASP's, with Born charges from a finite field at one k-point. The spectrum is VASP's, of independent electrons on a 3×3×3 mesh, with the empty bands raised by HSE06's shift. Tauc's line is fitted where α is 30,000 to 200,000 per cm, and no gap is given where it ends well below the cells' lowest transitions. The index is at 633 nm, from our DFT code's ε∞, with that spectrum's dispersion.", "check_against_measurements": {"summary": "Against measurements on dense films and bulk glasses of oxides and oxynitrides, this method's mean error, and its root-mean-square error in a change, were: density 1% low and 5% (45 cases); Young's modulus 18% low and 21% (29 cases); index 1% high and 3% (34 cases); dielectric constant κ 3% low and 37% (76 cases); Tauc gap 13% low and 23% (31 cases, and 1 with no value). Over amorphous materials of all sorts, they were 1% high and 2% for 50 bond lengths, and 1% high and 13% for 53 coordination numbers. No formation energy or thermal conductivity was compared. Those cases had ε∞ from VASP's finite field at one k-point, so the index and κ with our DFT code's ε∞ haven't been compared with measurements.", "properties": {"density": {"bar": "met", "least_change_taken_as_resolved": "12%"}, "Young's modulus": {"bar": "missed, with an error in a change of 21% (23% among films), against a bar of 11% and 64% for predicting no change", "least_change_taken_as_resolved": "26%"}, "refractive index": {"bar": "missed, with an error in a change of 4.1% among films, against a bar of 3.5% and 19% for predicting no change", "least_change_taken_as_resolved": "7%"}, "dielectric constant κ": {"bar": "missed, with an error in a change of 37% (45% among films), against a bar of 15% and 90% for predicting no change", "least_change_taken_as_resolved": "57%"}, "mean bond length": {"bar": "missed, with an error in a change of 2.7% among films, against a bar of 2% and 22% for predicting no change", "least_change_taken_as_resolved": "4%"}, "mean coordination number": {"bar": "missed, with an error in a change of 13% (15% among films), against a bar of 10% and 69% for predicting no change", "least_change_taken_as_resolved": "17%"}}}, "atoms_in_the_cell": {"Hf": 10, "In": 28, "O": 62}, "density_g_per_cm3": 7.545, "youngs_modulus_gpa": 108.182, "mean_coordination": 5.711, "mean_bond_length_angstrom": 2.135, "formation_energy_ev_per_atom": -2.325, "static_dielectric_constant": 18.369, "refractive_index": 2.141, "bulk_modulus_gpa": 108.724, "shear_modulus_gpa": 40.543, "electronic_dielectric_constant": 4.383, "hse06_gap_between_levels_at_gamma_ev": 2.853, "failures": [], "structure_from_the_learned_potential": {"cubic_cell_side_angstrom": 10.988, "positions_angstrom": {"Hf": [[1.652, 0.746, 9.739], [7.39, 9.466, 3.967], [0.332, 1.818, 6.942], [3.916, 2.825, 7.944], [10.083, 4.04, 4.649], [9.819, 0.684, 4.32], [6.387, 2.548, 10.517], [7.387, 1.647, 2.41], [2.594, 9.33, 6.83], [3.759, 5.501, 10.694]], "In": [[7.773, 1.041, 7.629], [3.539, 2.507, 1.394], [4.244, 6.182, 5.852], [1.426, 5.446, 7.597], [6.444, 8.651, 7.358], [2.815, 3.534, 4.889], [9.702, 1.571, 10.208], [1.459, 8.216, 9.812], [5.814, 4.848, 2.448], [4.864, 10.479, 1.823], [0.701, 6.472, 1.608], [9.315, 7.155, 9.699], [8.86, 4.838, 1.293], [9.829, 9.433, 7.204], [3.815, 7.728, 3.135], [2.133, 0.437, 4.004], [5.22, 0.439, 5.433], [6.432, 5.484, 8.491], [6.675, 3.567, 5.398], [1.163, 10.263, 1.32], [4.495, 10.756, 9.278], [1.063, 7.189, 5.027], [7.472, 10.222, 10.379], [0.823, 4.32, 10.338], [9.291, 4.239, 8.191], [6.102, 7.592, 0.644], [8.337, 6.462, 5.618], [0.441, 2.734, 2.086]], "O": [[5.384, 1.432, 1.024], [2.223, 7.472, 7.935], [1.914, 1.342, 0.89], [0.341, 0.504, 2.843], [10.173, 6.063, 0.322], [5.909, 6.701, 6.862], [8.446, 7.645, 7.34], [2.268, 5.421, 5.711], [4.828, 3.996, 0.651], [10.572, 8.589, 8.968], [6.0, 0.313, 3.418], [8.158, 5.403, 9.606], [2.023, 4.067, 1.101], [5.209, 6.53, 9.826], [0.892, 3.101, 4.114], [5.463, 9.662, 10.951], [6.314, 0.846, 9.397], [8.238, 2.605, 9.085], [10.969, 0.047, 10.659], [10.278, 3.22, 0.397], [7.681, 4.657, 6.944], [2.973, 9.966, 2.549], [2.616, 9.972, 10.304], [3.251, 7.958, 5.286], [10.896, 3.889, 6.799], [1.725, 10.93, 7.895], [9.176, 2.372, 3.171], [3.326, 10.619, 5.428], [4.659, 3.967, 6.182], [8.455, 10.876, 2.93], [10.416, 5.98, 5.348], [8.137, 7.728, 4.058], [9.633, 2.198, 5.683], [10.485, 4.803, 2.69], [8.932, 10.191, 5.388], [2.284, 2.61, 6.732], [0.621, 8.42, 0.78], [7.864, 8.27, 10.727], [4.587, 5.769, 3.849], [4.732, 1.172, 7.327], [7.17, 6.045, 1.578], [5.534, 3.65, 9.015], [1.792, 7.123, 3.149], [5.743, 8.685, 2.624], [3.501, 1.692, 9.649], [0.671, 8.878, 6.111], [4.447, 9.292, 7.847], [7.447, 3.317, 1.064], [4.231, 6.726, 1.276], [7.755, 10.013, 8.26], [1.909, 6.319, 10.724], [0.567, 2.418, 9.089], [6.977, 1.571, 5.836], [8.143, 4.712, 4.401], [0.582, 0.536, 5.422], [3.393, 2.083, 3.504], [2.793, 4.481, 8.996], [9.875, 0.625, 7.927], [10.829, 5.503, 8.885], [7.996, 0.959, 0.42], [6.188, 9.564, 5.543], [6.171, 3.049, 3.418]]}}, "structure_relaxed_by_dft": {"cubic_cell_side_angstrom": 10.966, "positions_angstrom": {"Hf": [[1.662, 0.768, 9.736], [7.351, 9.446, 3.966], [0.362, 1.803, 6.93], [3.913, 2.839, 7.918], [10.06, 4.03, 4.659], [9.785, 0.677, 4.32], [6.397, 2.561, 10.481], [7.361, 1.635, 2.406], [2.584, 9.322, 6.806], [3.738, 5.474, 10.668]], "In": [[7.769, 1.044, 7.596], [3.56, 2.487, 1.355], [4.216, 6.193, 5.856], [1.418, 5.425, 7.572], [6.42, 8.637, 7.358], [2.832, 3.571, 4.84], [9.689, 1.562, 10.202], [1.472, 8.209, 9.778], [5.776, 4.84, 2.439], [4.846, 10.444, 1.808], [0.695, 6.483, 1.598], [9.307, 7.123, 9.679], [8.849, 4.817, 1.356], [9.803, 9.412, 7.202], [3.795, 7.707, 3.123], [2.126, 0.449, 3.988], [5.2, 0.455, 5.421], [6.416, 5.482, 8.457], [6.654, 3.562, 5.372], [1.138, 10.23, 1.32], [4.498, 10.745, 9.262], [1.036, 7.18, 5.015], [7.473, 10.196, 10.365], [0.783, 4.335, 10.339], [9.272, 4.221, 8.173], [6.106, 7.565, 0.632], [8.295, 6.448, 5.624], [0.472, 2.718, 2.095]], "O": [[5.403, 1.416, 1.018], [2.224, 7.456, 7.888], [1.903, 1.342, 0.901], [0.322, 0.488, 2.836], [10.167, 5.99, 0.313], [5.92, 6.688, 6.803], [8.422, 7.62, 7.36], [2.247, 5.429, 5.684], [4.858, 3.973, 0.608], [10.565, 8.562, 8.945], [5.973, 0.298, 3.407], [8.129, 5.382, 9.587], [2.078, 4.076, 1.062], [5.192, 6.518, 9.795], [0.886, 3.076, 4.126], [5.465, 9.62, 10.922], [6.315, 0.847, 9.391], [8.226, 2.598, 9.081], [10.959, 0.037, 10.636], [10.265, 3.192, 0.431], [7.67, 4.633, 6.917], [2.953, 9.934, 2.536], [2.62, 9.966, 10.298], [3.253, 7.968, 5.262], [10.886, 3.873, 6.786], [1.727, 10.95, 7.876], [9.152, 2.372, 3.189], [3.308, 10.619, 5.416], [4.652, 3.97, 6.188], [8.424, 10.849, 2.924], [10.378, 5.969, 5.378], [8.109, 7.706, 4.062], [9.613, 2.184, 5.7], [10.5, 4.805, 2.716], [8.888, 10.179, 5.401], [2.295, 2.621, 6.687], [0.567, 8.404, 0.757], [7.889, 8.251, 10.735], [4.495, 5.692, 3.849], [4.726, 1.155, 7.335], [7.16, 6.03, 1.59], [5.544, 3.637, 8.96], [1.767, 7.153, 3.137], [5.727, 8.655, 2.625], [3.508, 1.718, 9.659], [0.66, 8.874, 6.098], [4.42, 9.263, 7.839], [7.446, 3.304, 1.071], [4.236, 6.681, 1.286], [7.741, 9.995, 8.246], [1.908, 6.326, 10.696], [0.576, 2.432, 9.082], [6.973, 1.565, 5.796], [8.128, 4.705, 4.364], [0.574, 0.517, 5.407], [3.377, 2.09, 3.469], [2.808, 4.479, 8.953], [9.868, 0.63, 7.933], [10.8, 5.506, 8.854], [7.993, 0.956, 0.43], [6.154, 9.549, 5.547], [6.136, 3.034, 3.402]]}}, "run_times": ["r²SCAN response to a field in our DFT code, 4 runs (100 to 103 atoms): 33 to 38 s each on one H100."]}